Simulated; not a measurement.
{"formula": "Ni2PtS4", "space_group": "Imma", "property": "magnetic moments under pressure", "method": {"name": "r²SCAN, from cells of slightly less and more volume with the shape and atoms relaxed, at 0 K", "program": "dft", "known_error": "In our tests of r²SCAN on three strongly magnetic metals, the net moment's fall with pressure was within 12% of the measured one in two of them, but three times too small in YFe₂, and in 29 crystals whose d ln m/d ln V was 1 or more, another meta-GGA found no magnetic order in half, and typically differed by a factor of two in the rest."}, "notes": ["The values leave out spin–orbit coupling.", "The remaining notes are on the crystal's structure and ground state.", "Without a U, r²SCAN can turn an insulating sulfide or selenide with moments into a metal, as r²SCAN did GaV₄S₈ in our tests, though most such metals had no gap in HSE06 either.", "r²SCAN can give a metal moments that are too large, or that the real one lacks, and can choose the wrong order."], "structure": {"cell": {"a": 6.76, "b": 6.909, "c": 9.694}, "sites": [["Ni", "4c", 0.25, 0.25, 0.25], ["Ni", "4e", 0, 0.25, 0.6295], ["Pt", "4a", 0, 0, 0], ["S", "8h", 0, 0.0185, 0.2464], ["S", "8i", 0.2419, 0.25, 0.009]], "relaxed_in": "r²SCAN", "starting_structure": "a calculated one from the Alexandria database"}, "values": {"log_moment_slope_with_log_volume": 4.3, "hydrostatic_bulk_modulus_GPa": 102}, "ground_state": {"method": "r²SCAN", "program": "dft", "energy_above_hull_meV_per_atom": 17, "magnetic_order": "ferrimagnetic"}, "notes_on_the_results": {"notes": ["With 2% less and more volume (steps of 0.02 in ln V), and the shape and atoms relaxed, in the same magnetic order, the pressure changes by +2.14 and −1.93 GPa, which is a bulk modulus of 102 GPa. Each 1% of volume changes a by 0.36%, b by 0.32% and c by 0.33%.", "The integral of the spin density's size, which is 0.28 μB per atom, changes by −9.05% when squeezed and by +8.15% when stretched, so d ln m/d ln V is 4.30."]}, "run_times": {"this_property": ["r²SCAN relaxation in a fixed cell, 8 runs (14 atoms, 400 k-points, spin-polarised): from 14 s (1 step) to 78 s (3 steps) on 16 vCPUs, summing to 6.4 min."]}}